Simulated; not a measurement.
{"material": "amorphous SiO₂/largely crystalline HfO₂ with an oxide layer of 50% Be and 50% C, at 3.6×10¹⁴ cations/cm²", "family": "thinner and thicker dipole layers between amorphous silica and largely crystalline hafnia", "design": {"dopant": "Be", "codopant": "C", "share": 50, "cations": 4}, "added_cations_1e14_per_cm2": {"Be": 1.81, "C": 1.81}, "method": "Learned potentials made this structure. NEP89 quenched the two films, and PET-MAD relaxed them, and then, with every mass set to 25 u, melted the middle of the stack at 5000 K, held it at 3200 K for 4.5 ps, cooled it to 1400 K in 9 ps and then to 100 K, and relaxed it. r²SCAN at 500 eV (PAW, Γ point, dipole correction) then relaxed it for up to 12 steps, towards 0.12 eV/Å. Atoms tagged 0 stayed where the potentials put them, and those tagged 2 moved as one body. The undoped stacks' and crystalline oxides' values were calculated beforehand in the DFT code, with the same PAW files. A threshold shift is the vacuum step of a blank, which is the same stack with a layer of HfO₂, less this stack's. In trials with C alone, at eight cations a cell, no chain of bonds joined the silica to the hafnia in 12 of 16 cells. The shift of such a cell is that of two separate faces with the oxide between them, and not of a bonded gate stack. About half of the carbon was free CO₂. The blank's layer has as many cations as this one. What HSE06 adds to the blank is taken from a blank with eight. No cell was tested for whether bonds still join the silica to the hafnia.", "check_against_measurements": "At this dose the method failed its check. With La, Al and Y, mean shifts from the blank were 0.165 V off, where predicting no shift gives 0.166, though the three came out in the measured order. From the stack with no layer, which wasn't the check's zero, they were 0.05 V off. The measured values were interpolated or scaled from other doses, and the other elements and quantities are unchecked at this one. No measured shift was compared for Be. No measured shift was compared for C.", "limits": "There is no silicon channel, gate metal or fixed charge, and the layer was put at the interface by hand. The potentials have no explicit long-range electrostatics. PET-MAD's energies favour large dipoles more than r²SCAN's do, so it probably exaggerates differences between layers. The slab's free faces can set its gap. The melt's height is fixed by an assumed volume for each oxide, which the added thickness mostly repeats.", "note": "This is one small glass. Its step scatters from glass to glass by 0.6 to 1.2 V, depending on the layer, so only the mean of many is a prediction. A state's shares are as the DFT code divides it among the atoms, and another division would give other shares.", "zero_of_the_shifts": "The blank only adds HfO₂ to HfO₂, which should shift nothing, yet its vacuum step lies 0.21 ± 0.05 V from that of the stack with no layer, for an unknown cause. So the zero of these shifts is unsure by about that much, and those from the blank were mostly more negative than the measured ones. This layer's mean shift is negative from the blank and positive from the stack with no layer, so the calculation doesn't show which way it moves a threshold.", "threshold_shift_of_all_cells_V": {"mean": -0.078, "standard_error": 0.097, "cells": 120, "mean_from_the_stack_with_no_layer": 0.145}, "r2SCAN": {"vacuum_step_hafnia_less_silica_eV": -2.602, "slab_gap_eV": 3.962, "highest_filled_state_shares": {"Si": 0.03, "O": 0.95, "Hf": 0.0, "C": 0.0, "Be": 0.02}, "lowest_empty_state_shares": {"Si": 0.0, "O": 0.4, "Hf": 0.6, "C": 0.0, "Be": 0.0}, "threshold_shift_V": 2.0, "largest_force_left_eV_per_angstrom": 0.617, "dopants": {"Be": {"effective_coordination_number": 2.86, "oxygen_bond_angstrom": 1.54, "share_of_its_oxygens_on_Si": 0.6, "share_of_its_oxygens_on_Hf": 0.2}, "C": {"effective_coordination_number": 2.38, "oxygen_bond_angstrom": 1.218, "share_of_its_oxygens_on_Si": 0.0, "share_of_its_oxygens_on_Hf": 0.6}}, "Si_O_Si_bridges": 45, "oxygens_on_one_Si": 6, "O_O_bonds": 0}, "structure_from_the_learned_potentials": {"cell_angstrom": [10.5, 10.5, 28.0], "elements": "Si Si O O O O O Si O O Si O O O Si O O O Si O O Si Si O O O O Si O O O O Si O Si O Si O Si O O O O O Si O Si Si Si O O Si Si O O O O O O Si O O O O O Si O Si Si O Si O O O O Hf O Hf Hf Hf O O O O O O Hf Hf Hf O O O Hf Hf Hf O O O O O Hf O O O O Hf Hf O O Hf O Hf O O O Hf Hf O O O Hf Hf O O Hf O Hf Hf O Hf O Hf O O O O O O O O O O O O C O C O O O Be Be O O", "tags": "0001110101000000110010010001101100011110110111111000000001011011000101102221221221121121121221121121222211112222121212121211112221221111111122221111111111", "positions_angstrom": [[7.484, 8.54, 6.301], [7.099, 0.85, 6.29], [1.597, 6.34, 5.959], [5.424, 0.669, 12.079], [5.25, 4.588, 12.137], [8.099, 0.179, 11.723], [4.735, 9.194, 8.968], [1.883, 9.346, 11.719], [6.748, 2.186, 5.424], [9.899, 1.904, 11.338], [2.865, 2.581, 6.426], [6.34, 3.605, 7.534], [8.898, 7.745, 6.348], [1.711, 3.65, 5.99], [1.023, 4.974, 6.601], [5.766, 0.5, 7.19], [2.645, 5.267, 12.419], [7.741, 4.851, 12.411], [5.43, 6.338, 6.065], [4.28, 2.982, 5.786], [6.911, 2.592, 11.181], [6.027, 9.98, 8.44], [9.657, 0.68, 8.12], [6.251, 4.536, 14.692], [5.428, 6.012, 7.68], [2.886, 7.628, 7.916], [1.308, 4.886, 8.203], [3.717, 4.176, 11.857], [1.273, 6.406, 10.524], [9.919, 5.189, 6.409], [6.578, 0.365, 9.674], [0.109, 6.351, 12.922], [6.574, 5.019, 8.317], [10.076, 2.051, 8.914], [5.82, 3.424, 5.993], [1.575, 2.777, 10.301], [6.756, 0.972, 11.169], [3.548, 2.645, 12.485], [1.492, 6.446, 12.158], [6.456, 7.503, 5.635], [3.754, 1.381, 10.218], [10.066, 4.482, 10.029], [7.07, 8.876, 7.85], [2.051, 7.953, 12.534], [6.665, 4.204, 11.409], [6.607, 4.834, 9.904], [0.505, 3.739, 15.666], [3.879, 1.174, 11.835], [9.611, 0.296, 11.063], [3.097, 2.569, 8.026], [2.08, 8.963, 5.83], [1.762, 10.338, 6.66], [2.645, 7.499, 6.311], [8.332, 1.097, 7.31], [2.472, 10.2, 8.104], [7.482, 9.965, 5.49], [10.321, 6.966, 8.36], [2.443, 8.933, 10.26], [4.007, 6.961, 5.622], [0.464, 5.72, 9.335], [2.838, 0.029, 12.328], [2.395, 1.121, 5.906], [9.496, 10.273, 9.481], [3.706, 4.04, 10.213], [0.201, 0.15, 6.99], [9.241, 6.435, 7.238], [7.943, 5.784, 7.93], [10.485, 2.9, 10.186], [3.154, 8.936, 8.838], [0.324, 9.9, 11.7], [3.019, 2.702, 9.608], [5.884, 4.93, 5.337], [5.634, 4.146, 20.646], [5.637, 7.646, 20.64], [8.162, 0.653, 20.84], [0.13, 7.632, 18.491], [8.159, 7.651, 20.837], [4.378, 0.646, 22.224], [5.378, 0.621, 18.534], [9.628, 4.149, 22.235], [2.908, 7.643, 20.831], [6.799, 0.585, 17.127], [4.226, 5.89, 18.883], [0.387, 0.659, 20.642], [0.03, 4.244, 14.285], [1.49, 5.872, 19.017], [4.379, 4.144, 22.229], [8.109, 2.201, 17.343], [2.831, 9.328, 17.45], [5.668, 2.398, 22.603], [1.632, 2.607, 15.659], [0.384, 4.146, 20.652], [9.628, 7.649, 22.224], [8.086, 6.211, 16.878], [0.107, 4.131, 18.538], [3.228, 2.392, 22.658], [1.569, 0.442, 17.147], [1.557, 2.512, 18.794], [0.42, 9.401, 22.586], [4.279, 9.363, 18.842], [1.796, 9.397, 21.119], [0.386, 7.645, 20.642], [2.912, 0.649, 20.833], [3.229, 9.394, 22.644], [9.446, 5.804, 18.386], [0.156, 0.621, 18.543], [5.32, 4.16, 18.535], [9.498, 2.384, 18.883], [8.478, 5.904, 22.657], [9.631, 0.65, 22.227], [5.639, 0.656, 20.644], [1.792, 2.396, 21.132], [4.021, 7.592, 16.988], [5.668, 9.397, 22.591], [4.307, 2.357, 18.726], [7.044, 5.899, 21.129], [2.833, 2.174, 17.186], [8.159, 4.15, 20.849], [7.218, 2.635, 15.384], [3.23, 5.899, 22.655], [5.447, 7.591, 18.516], [7.047, 9.401, 21.127], [9.662, 3.49, 16.667], [4.03, 0.528, 16.917], [8.077, 9.429, 17.375], [6.801, 2.488, 18.921], [4.377, 7.644, 22.219], [1.792, 5.894, 21.131], [8.481, 9.4, 22.655], [2.802, 5.964, 17.421], [0.418, 5.901, 22.603], [7.044, 2.4, 21.134], [1.534, 9.327, 19.039], [9.286, 0.598, 16.994], [6.804, 9.332, 18.99], [6.812, 4.231, 16.843], [6.76, 5.88, 18.818], [6.78, 7.741, 16.931], [9.518, 9.385, 18.83], [9.302, 7.816, 16.878], [8.48, 2.399, 22.663], [5.668, 5.898, 22.596], [0.42, 2.396, 22.606], [2.908, 4.145, 20.846], [6.69, 9.34, 14.517], [8.475, 5.839, 14.872], [6.728, 3.772, 15.552], [5.654, 9.082, 14.101], [7.744, 9.581, 14.966], [1.156, 4.821, 16.775], [9.87, 5.553, 13.935], [7.478, 5.178, 13.841], [3.808, 4.164, 17.04], [1.55, 7.683, 17.073]]}, "structure_after_r2SCAN": {"cell_angstrom": [10.5, 10.5, 28.0], "elements": "Si Si O O O O O Si O O Si O O O Si O O O Si O O Si Si O O O O Si O O O O Si O Si O Si O Si O O O O O Si O Si Si Si O O Si Si O O O O O O Si O O O O O Si O Si Si O Si O O O O Hf O Hf Hf Hf O O O O O O Hf Hf Hf O O O Hf Hf Hf O O O O O Hf O O O O Hf Hf O O Hf O Hf O O O Hf Hf O O O Hf Hf O O Hf O Hf Hf O Hf O Hf O O O O O O O O O O O O C O C O O O Be Be O O", "tags": "0001110101000000110010010001101100011110110111111000000001011011000101102221221221121121121221121121222211112222121212121211112221221111111122221111111111", "positions_angstrom": [[7.484, 8.54, 6.301], [7.099, 0.85, 6.29], [1.597, 6.34, 5.959], [5.464, 0.585, 12.073], [5.482, 4.437, 12.211], [8.164, 0.154, 11.737], [4.735, 9.194, 8.968], [1.897, 9.283, 11.724], [6.748, 2.186, 5.424], [9.991, 1.888, 11.34], [2.865, 2.581, 6.426], [6.34, 3.605, 7.534], [8.898, 7.745, 6.348], [1.711, 3.65, 5.99], [1.023, 4.974, 6.601], [5.766, 0.5, 7.19], [3.003, 5.317, 12.313], [8.059, 4.575, 12.198], [5.43, 6.338, 6.065], [4.28, 2.982, 5.786], [6.941, 2.484, 11.038], [6.027, 9.98, 8.44], [9.657, 0.68, 8.12], [7.224, 3.039, 14.236], [5.428, 6.012, 7.68], [2.886, 7.628, 7.916], [1.308, 4.886, 8.203], [3.952, 4.094, 11.832], [1.312, 6.34, 10.53], [9.919, 5.189, 6.409], [6.631, 0.282, 9.683], [0.503, 5.773, 13.022], [6.574, 5.019, 8.317], [10.076, 2.051, 8.914], [5.82, 3.424, 5.993], [1.628, 2.862, 10.276], [6.798, 0.881, 11.166], [3.665, 2.584, 12.472], [1.689, 6.302, 12.125], [6.456, 7.503, 5.635], [3.719, 1.297, 10.223], [10.069, 4.474, 10.012], [7.07, 8.876, 7.85], [1.988, 7.874, 12.544], [6.816, 4.085, 11.326], [6.623, 4.835, 9.899], [1.615, 2.492, 15.176], [3.921, 1.09, 11.829], [9.661, 0.286, 11.058], [3.097, 2.569, 8.026], [2.08, 8.963, 5.83], [1.762, 10.338, 6.66], [2.645, 7.499, 6.311], [8.332, 1.097, 7.31], [2.472, 10.2, 8.104], [7.482, 9.965, 5.49], [10.321, 6.966, 8.36], [2.453, 8.878, 10.269], [4.007, 6.961, 5.622], [0.465, 5.711, 9.327], [2.881, -0.057, 12.343], [2.395, 1.121, 5.906], [9.536, 10.268, 9.484], [3.903, 3.923, 10.205], [0.201, 0.15, 6.99], [9.241, 6.435, 7.238], [7.943, 5.784, 7.93], [10.529, 2.904, 10.167], [3.154, 8.936, 8.838], [0.352, 9.864, 11.71], [3.075, 2.663, 9.608], [5.884, 4.93, 5.337], [6.824, 2.707, 20.17], [6.826, 6.208, 20.164], [9.352, -0.786, 20.364], [1.316, 6.194, 18.03], [9.349, 6.212, 20.361], [5.568, -0.792, 21.748], [6.55, -0.798, 18.034], [10.817, 2.71, 21.76], [4.098, 6.204, 20.355], [7.971, -0.859, 16.63], [5.414, 4.46, 18.393], [1.577, -0.78, 20.166], [1.183, 3.306, 13.914], [2.707, 4.45, 18.559], [5.569, 2.706, 21.753], [9.278, 0.762, 16.839], [3.996, 7.917, 16.948], [6.858, 0.96, 22.127], [2.692, 1.295, 15.169], [1.573, 2.708, 20.176], [10.818, 6.211, 21.748], [9.183, 4.733, 16.623], [1.287, 2.696, 18.073], [4.418, 0.954, 22.182], [2.721, -0.97, 16.638], [2.735, 1.075, 18.307], [1.609, 7.962, 22.11], [5.444, 7.954, 18.354], [2.986, 7.958, 20.643], [1.576, 6.206, 20.166], [4.102, -0.789, 20.357], [4.419, 7.956, 22.168], [10.637, 4.359, 18.054], [1.331, -0.8, 18.055], [6.451, 2.699, 18.064], [10.666, 0.96, 18.383], [9.668, 4.466, 22.181], [10.821, -0.788, 21.751], [6.828, -0.782, 20.168], [2.982, 0.958, 20.656], [5.188, 6.186, 16.521], [6.857, 7.959, 22.115], [5.447, 0.919, 18.232], [8.234, 4.46, 20.653], [3.963, 0.766, 16.651], [9.349, 2.711, 20.373], [8.343, 1.23, 14.926], [4.419, 4.461, 22.179], [6.589, 6.196, 18.054], [8.236, 7.962, 20.652], [10.782, 2.145, 16.173], [5.19, -0.874, 16.425], [9.263, 7.982, 16.896], [7.964, 1.04, 18.43], [5.566, 6.205, 21.743], [2.981, 4.455, 20.655], [9.67, 7.961, 22.179], [3.986, 4.551, 16.94], [1.608, 4.462, 22.127], [8.234, 0.962, 20.658], [2.728, 7.916, 18.556], [10.458, -0.83, 16.521], [7.985, 7.918, 18.524], [7.878, 2.82, 16.382], [7.94, 4.445, 18.386], [7.924, 6.311, 16.516], [10.708, 7.965, 18.354], [10.443, 6.316, 16.497], [9.67, 0.96, 22.187], [6.857, 4.459, 22.12], [1.61, 0.958, 22.13], [4.098, 2.707, 20.37], [8.155, 7.852, 13.829], [9.359, 4.418, 14.636], [7.789, 2.334, 15.092], [7.23, 7.651, 13.17], [9.094, 8.059, 14.511], [2.299, 3.454, 16.36], [10.747, 4.513, 13.799], [8.224, 4.159, 13.604], [4.944, 2.728, 16.566], [2.715, 6.265, 16.606]]}, "run_times": ["melt and quench of 2 cells with the learned potential PET-MAD, 64 runs (154 atoms): 2,190 to 4,213 s each on 4 vCPUs (AMD EPYC, Intel Xeon).", "r²SCAN relaxation, 121 runs (154 atoms): 111 to 4,008 s each on 16 vCPUs (AMD EPYC, Intel Xeon).", "HSE06 single point, 4 runs (154 atoms): 328 to 388 s each on 16 vCPUs (AMD EPYC)."]}